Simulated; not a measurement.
{"formula": "CaCO3", "space_group": "R-3c", "property": "core-level shift in X-ray photoemission", "of": {"line": "O 1s", "reference": "IrO₂, in space group 136"}, "method": {"name": "r²SCAN without spin–orbit coupling, with a core electron taken out of one atom in a supercell of 80 atoms, and the valence electrons relaxed (ΔSCF). Our own script subtracts the reference crystal's result", "program": "VASP 6.6.1, with our DFT code and pydefect 0.10.1 for a charged supercell's images", "known_error": "In our tests on 16 lines of oxides with a gap, 11 shifts were 0.4 to 1.5 eV above the measured ones, by 1.1 on average, and the others, which were Ti's and those of the narrow-gap Bi₂O₂Se, were up to 0.8 below them."}, "notes": ["The hole leaves the supercell charged. The screening part includes a correction of +0.77 eV for its periodic images, with the electrons' permittivity of 2.3 to 2.8 that our DFT code gives in r²SCAN.", "Counted from the valence band's top, as the known error's measurements of such crystals are too, a shift tells as much of that top as of the atom's charge. Counted from the Fermi level, as most spectra are, the line would lie higher by up to that top's real distance from the conduction band. The top is r²SCAN's, whose error differs between kinds of state, so a small shift between two crystals with unlike tops may be the functional's.", "A positive shift is a higher binding energy than the reference's. The initial-state part is from the level's depth in the ground state, and the screening part is positive where the hole is screened less well than in the reference. Satellites, vibrations and surfaces are left out.", "The level's depth is from the crystal's own cell, and the screening part from two runs of the supercell with the same settings, with the hole and without. There the hole's atom is a species of its own, and the others may have softer PAW files.", "The reference was calculated at its measured structure.", "The remaining notes are on the crystal's structure and ground state.", "The gap in r²SCAN is typically 20 to 30% too narrow, by our tests."], "values": {"binding_energy_from_the_valence_band_top_eV": 530.0, "binding_energy_shift_eV": 0.0, "initial_state_part_eV": -2.98, "screening_part_eV": 2.98, "counted_from": "the valence band's top", "reference_counted_from": "the Fermi level"}, "structure": {"cell": {"a": 5.003, "c": 16.97}, "sites": [["Ca", "6b", 0, 0, 0], ["C", "6a", 0, 0, 0.25], ["O", "18e", 0.2571, 0, 0.25]], "relaxed_in": "r²SCAN", "starting_structure": "a measured one from the Crystallography Open Database"}, "ground_state": {"method": "r²SCAN", "program": "our DFT code", "energy_above_hull_meV_per_atom": 0, "magnetic_order": "none"}, "run_times": {"this_property": ["Our DFT code, r²SCAN DFPT permittivity and Born charges with their ground state (10 atoms, 108 k-points): 27 s on 16 vCPUs (AMD EPYC).", "pydefect, image-charge correction: 2 s on 4 vCPUs (AMD EPYC).", "Its runs, timed or not, include those on its reference."]}}